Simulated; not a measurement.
{"formula": "LaMgZn4", "space_group": "P6/mmm", "property": "electric field gradients and quadrupole couplings", "method": {"name": "r²SCAN", "program": "dft", "known_error": "In our tests on 74 crystals, 83 quadrupole couplings of various elements lay typically 10% from the measured ones, and within 25% four times in five, though small ones can be far off."}, "notes": ["The gradients are for atoms at rest. Vzz is the tensor's principal value of largest size. A coupling is the size of eQVzz/h, for the isotope's tabulated quadrupole moment Q (Stone, IAEA, INDC(NDS)-0833, 2021)."], "caution": "Some of these results are doubtful; see the notes after them.", "values": {"sites": {"La": {"Vzz_1e21_V_per_m2": -3.45, "asymmetry": 0.0, "Vzz_axis": "along c (towards a neighbouring Mg)", "isotope": "139La", "quadrupole_coupling_size_MHz": 17.2, "highest_NQR_line_MHz": 3.68}, "Mg": {"Vzz_1e21_V_per_m2": -0.32, "asymmetry": 0.0, "isotope": "25Mg", "quadrupole_coupling_size_MHz": 1.55, "highest_NQR_line_MHz": 0.466}, "Zn": {"Vzz_1e21_V_per_m2": 3.03, "asymmetry": 0.0, "isotope": "67Zn", "quadrupole_coupling_size_MHz": 8.93, "highest_NQR_line_MHz": 2.68}}}, "structure": {"cell": {"a": 4.344, "c": 7.278}, "sites": [["La", "1a", 0, 0, 0], ["Mg", "1b", 0, 0, 0.5], ["Zn", "4h", "1/3", "2/3", 0.2992]], "relaxed_in": "r²SCAN", "starting_structure": "a guess, made by putting other elements into another crystal's structure, and relaxing or resizing it with learned potentials"}, "ground_state": {"method": "r²SCAN", "program": "dft", "energy_above_hull_meV_per_atom": 0, "magnetic_order": "none"}, "notes_on_the_results": {"notes": ["At Mg and Zn, a coarser mesh of k-points may change the gradient by up to a quarter, or by 0.04 × 10²¹ V/m² where it is small."]}, "run_times": {"this_property": ["r²SCAN single point with electric field gradients, 2 runs (6 atoms): 20 s (2,025 k-points) and 31 s (3,971 k-points) on 4 vCPUs (AMD EPYC)."]}}